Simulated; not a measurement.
{"formula": "Cu2MgSiSeS3", "space_group": "Cm", "property": "surface energy and band edges", "of": {"face": "(1 1 1)", "terminations": ["S, with Si at 0.45 Å, S at 0.88 Å and Cu at 1.13 Å beneath it as cut", "Cu, with S at 0.32 Å beneath it as cut"]}, "method": {"name": "r²SCAN on a slab, with HSE06 for the band edges that are marked so", "program": "dft", "known_error": "In our tests on ten faces, ionisation energies were on average 0.4 eV off in HSE06 and 0.8 in r²SCAN, and up to 1.1 and 1.7 too low (MgO), and seven faces' affinities 0.3 and 0.4 eV off on average, and up to 0.9 and 1.2; the surface energy is untested."}, "notes": ["The band edges are the crystal's own, and leave out the face's states in the gap, which either side may hold.", "The cut breaks 5.7 Cu–S (2.29 Å), 1.9 Cu–Se (2.44 Å), 1.9 Mg–S (2.47 Å) and 1.9 Si–Se (2.28 Å) bonds per nm², for the two new faces together.", "The slab's two sides differ, so its energy and stress are their means, and any pair of numbers is in the order of the terminations.", "The slab is bare and stoichiometric. A learned potential (PET-OMat) chose its cut and starting positions, from which r²SCAN relaxed it, with its middle held. A reconstruction may have been missed.", "The remaining notes are on the crystal's structure and ground state.", "r²SCAN puts Cu's and Ag's filled d levels too high, so such a compound's gap is typically 0.6 to 1.1 eV too narrow, and can close."], "values": {"mean_surface_energy_J_per_m2": 0.56, "ionisation_energy_eV": [5.43, 5.31], "electron_affinity_eV": [3.54, 3.42], "ionisation_energy_hse06_eV": [6.03, 6.01], "electron_affinity_hse06_eV": [3.34, 3.32], "empty_surface_states_below_conduction_bottom_eV": 0.36, "mean_tensile_surface_stress_averaged_over_directions_N_per_m": 0.2, "outer_atoms_move_out_from_slab_middle_A": [{"S": -0.09}, {"Cu": -0.76}]}, "structure": {"cell": {"a": 7.73, "b": 7.718, "c": 6.441, "beta": 126.28}, "sites": [["Cu", "4b", 0, 0.236, 0], ["Mg", "2a", 0.4921, 0, 0.4727], ["Si", "2a", 0.9837, 0, 0.4826], ["Se", "2a", 0.3494, 0, 0.746], ["S", "2a", 0.8867, 0, 0.7336], ["S", "4b", 0.3639, 0.2769, 0.234]], "relaxed_in": "r²SCAN", "starting_structure": "a calculated one from the Open Quantum Materials Database", "slab": {"atoms": 48, "thickness_A": 17.6, "surface_cell": {"a": 5.46, "b": 10.04, "gamma": 105.6}}}, "ground_state": {"method": "r²SCAN", "program": "dft", "energy_above_hull_meV_per_atom": 15, "magnetic_order": "none"}, "run_times": {"this_property": ["The learned potential PET-OMat, first guess at the structure, which DFT may not use (8 atoms): 9 s on 4 vCPUs (AMD EPYC).", "The learned potential PET-OMat, screening and relaxations of candidate slabs, 3 runs (at most 128 atoms): from 76 s (1 face) to 4.8 min (14 faces) on 16 vCPUs (AMD EPYC), summing to 7.6 min.", "r²SCAN single point, 15 runs: from 15 s (24 atoms, 16 k-points, cell with vacuum) to 5.2 min (96 atoms, 30 k-points, cell with vacuum) on 16 vCPUs (AMD EPYC), summing to 18 min.", "r²SCAN single point, 8 runs: from 11 s (8 atoms, 80 k-points) to 51 s (32 atoms, 6 k-points, cell with vacuum) on 4 vCPUs (AMD EPYC), summing to 3.4 min.", "r²SCAN relaxation in a fixed cell, 6 runs (cell with vacuum): from 22 s (24 atoms, 9 k-points, 5 steps) to 44 s (48 atoms, 6 k-points, 7 steps) on 16 vCPUs (AMD EPYC), summing to 3.0 min.", "r²SCAN single point with band energies, 3 runs (cell with vacuum): from 81 s (32 atoms, 16 k-points, bands at 38 k-points) to 1.7 min (48 atoms, 8 k-points, bands at 22 k-points) on 16 vCPUs (AMD EPYC), summing to 4.5 min.", "r²SCAN single point with band energies, 2 runs (8 atoms, bands at 1 k-point): 9 s (60 k-points) and 9 s (48 k-points) on 4 vCPUs (AMD EPYC).", "HSE06 single point with band energies (8 atoms, 60 k-points, bands at 3 k-points): 20 s on 16 vCPUs (AMD EPYC).", "HSE06 single point, 3 runs (cell with vacuum): from 6.8 min (24 atoms, 9 k-points) to 11 min (32 atoms, 6 k-points) on 16 vCPUs (AMD EPYC), summing to 28 min.", "Together these used 17 vCPU-hours.", "These runs were for 5 cuts of its faces together."]}}